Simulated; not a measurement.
{"formula": "CsFe2As2", "space_group": "I4/mmm", "property": "orbital make-up of the electronic states", "method": {"name": "r²SCAN, with Löwdin's projections of the states", "program": "our DFT code", "known_error": "In our tests on 61 crystals, our DFT code and VASP agreed within 0.05 eV on a centre and 1 point on a share nine times in ten, but another choice of orbitals often changes a share by 10 to 60% of itself, and typically moves a centre by 0.1 eV, or by 0.3 for an early metal's d and 0.7 for a metal's p."}, "notes": ["Our DFT code projects the states on free atoms' orbitals, made orthogonal by Löwdin's method, and our own script averages over energy, so counts and shares are approximate.", "A shell's centre is the mean energy of the middle 80% of its filled states, over all its element's atoms, and its marks are the means around their 10% and 90% points. Its count includes its share of the bonds, so a formally empty shell has one too.", "Energies are from the valence-band top, and states are counted down to −12 eV, or −17 for Cs 5p, As 4s and As 4p. A shell may have gaps between its marks, so its centre is a mean and needn't be a level. Weight in a distant band can pull a mark far out, and the centre too.", "The shares of the highest filled and the lowest empty state are means over any states that are degenerate with them. Those within 0.3 eV can differ, since a flatter band nearby can outweigh that state.", "The rest of the states lies in shells that aren't named, such as most elements' outer s, or in no orbital, as between the atoms. Most metals' empty p shells aren't projected on, so their neighbours' counts and shares take in part of that weight.", "The empty d shell of Cs isn't projected on, so the other atoms' shares take in part of that weight.", "These states are calculated without spin–orbit coupling, which would split Cs 5p.", "The remaining notes are on the crystal's structure and ground state.", "In square sheets of Fe in tetrahedra, r²SCAN gives moments that are too large, and often a gap. Real crystals with such sheets are mostly metals, with smaller moments or, as in FeSe and LiFeAs, no magnetic order.", "r²SCAN can choose the wrong magnetic order, or give one to a crystal that really has none."], "caution": "The crystal's structure or ground state is in some doubt; see the notes after the results.", "structure": {"cell": {"a": 3.986, "c": 15.307}, "sites": [["Cs", "2a", 0, 0, 0], ["Fe", "4d", 0, 0.5, 0.25], ["As", "4e", 0, 0, 0.341]], "relaxed_in": "r²SCAN", "starting_structure": "a calculated one from the Materials Project"}, "values": {"filled_shells": {"Cs 5p": {"electrons_per_atom": 6.0, "centre_eV": -9.35, "lower_mark_eV": -9.9, "upper_mark_eV": -9.0}, "Fe 3d": {"electrons_per_atom": 6.6, "centre_eV": -3.04, "lower_mark_eV": -4.5, "upper_mark_eV": -0.8}, "As 4s": {"electrons_per_atom": 1.7, "centre_eV": -10.93, "lower_mark_eV": -11.7, "upper_mark_eV": -6.6}, "As 4p": {"electrons_per_atom": 4.2, "centre_eV": -2.74, "lower_mark_eV": -4.7, "upper_mark_eV": -0.8}}, "shares_within_0.3_eV_of_the_valence_band_top_percent": {"Fe 3d": 54, "As 4p": 41, "As 4s": 1, "the rest": 5}, "shares_within_0.3_eV_of_the_conduction_band_bottom_percent": {"Fe 3d": 77, "As 4p": 9, "As 4s": 1, "the rest": 12}, "shares_of_the_highest_filled_state_percent": {"Fe 3d": 53, "As 4p": 42, "As 4s": 1, "the rest": 4}, "shares_of_the_lowest_empty_state_percent": {"Fe 3d": 78, "As 4p": 7, "As 4s": 1, "the rest": 14}}, "ground_state": {"method": "r²SCAN", "program": "our DFT code", "energy_above_hull_meV_per_atom": 0, "magnetic_order": "antiferromagnetic"}, "notes_on_the_results": {"notes": ["The highest energy at which Cs 5p holds most of the states is −8.84 eV, and the next band begins 3.50 eV above that.", "The remaining notes are on the crystal's structure and ground state.", "In its magnetic order, a distortion strains the crystal by up to 1.6% and shifts atoms by up to 0.06 Å, which is averaged out in the structure that is given."]}, "run_times": {"this_property": ["Our DFT code, r²SCAN single point with density of states (20 atoms, 60 k-points, 480-point k-mesh for the density of states, spin-polarised): 2.6 min on 16 vCPUs (AMD EPYC)."]}}